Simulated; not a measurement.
{"formula": "TlUVO6", "space_group": "C2", "property": "effective masses", "method": {"name": "r²SCAN without spin–orbit coupling or phonons, as the bare bands' conductivity masses, averaged over each edge's carriers at 300 K", "program": "The DFT code and BoltzTraP2 26.3.1"}, "notes": ["A carrier's mass is the harmonic mean over directions.", "The distance to the next band is the least at one k-point, among the states within 0.1 eV of the edge.", "A density-of-states mass gives the effective density of states at 300 K, and can lie under the conductivity mass where a band isn't parabolic.", "Values are capped at 50 mₑ. A heavier mass is only rough, and the interpolation's noise can make it far too light.", "In reality an actinide's 5f bands are much changed by spin–orbit coupling and by correlation, which are left out, so the figures for any edge that is made of them are only a rough guide.", "Coordinates of k are in the reciprocal axes of the conventional cell.", "The remaining notes are on the crystal's structure and ground state.", "Where empty 5f levels set the gap, that in r²SCAN can be far narrower than a hybrid functional's, and we haven't tested it against measurement.", "With spin–orbit coupling a gap in r²SCAN is usually too narrow, so it needn't be nearer the real one than the gap without."], "caution": "Some of these results are doubtful; see the notes after them.", "structure": {"cell": {"a": 5.04, "b": 11.188, "c": 5.937, "beta": 96.13}, "sites": [["Tl", "2a", 0, 0, 0], ["U", "2b", 0, 0.7035, 0.5], ["V", "2b", 0, 0.4242, 0.5], ["O", "4c", 0.1389, 0.5263, 0.3355], ["O", "4c", 0.255, 0.7052, 0.737], ["O", "4c", 0.2453, 0.8448, 0.3489]], "relaxed_in": "r²SCAN", "starting_structure": "a calculated one from the Alexandria database"}, "values": {"electron_mass_mₑ": "over 50", "electron_masses_by_direction_mₑ": {"at 2° from a": "over 50", "along b": "over 50", "at 2° from the normal to the ab plane": "over 50"}, "electron_density_of_states_mass_mₑ": 41, "effective_density_of_conduction_states_at_300_K_per_cm3": 6.7e+21, "conduction_bottom_at": "near k = (0.38, 0, −0.52)", "distance_to_the_next_conduction_band_eV": 0.02, "hole_mass_mₑ": 3.1, "hole_masses_by_direction_mₑ": {"at 20° from the normal to the ab plane": 2.0, "along b": 3.4, "at 20° from a": 5.5}, "hole_density_of_states_mass_mₑ": 5.2, "effective_density_of_valence_states_at_300_K_per_cm3": 3e+20, "valence_top_at": "near k = (0.59, 0, −0.36)", "distance_to_the_next_valence_band_eV": 0.48}, "ground_state": {"method": "r²SCAN", "program": "dft", "energy_above_hull_meV_per_atom": 23, "magnetic_order": "none"}, "notes_on_the_results": {"notes": ["The conduction band comes within 0.02 eV of its bottom at a point near k = (0.59, 0, −0.36) too.", "Electrons, whose edge lies at a point near k = (0.38, 0, −0.52): 60 mₑ at 2° from a, 100 along b and 640 at 2° from the normal to the ab plane, with a harmonic mean of 110. Their band comes within 0.02 eV of that edge at a point near k = (0.59, 0, −0.36), where the gap counts as direct. Their density-of-states mass, with all bands and valleys, is 41.4 mₑ. At the edge's own wavevector, the next band lies 0.10 eV higher. Among the states within 0.1 eV of the edge, that vertical distance falls to about 0.02 eV.", "HSE06 puts the conduction bottom at zone-boundary point k = (0, 0, 0.5), so the electrons' masses may differ from these.", "HSE06 puts the valence top at zone-boundary point k = (0, 0, 0.5), so the holes' masses may differ from these."], "on_the_method": {"known_error": "We have no test on bands as narrow as its electrons' and holes', whose masses depend strongly on the functional, and whose real carriers often hop as small polarons."}}, "run_times": {"this_property": ["r²SCAN single point with band energies, 3 runs (9 atoms, 60 k-points): from 17 s (bands at 2 k-points) to 41 s (bands at 98 k-points) on 4 vCPUs (Intel Xeon), summing to 80 s.", "r²SCAN single point with band energies, 3 runs (9 atoms, 60 k-points): from 12 s (bands at 287 k-points) to 23 s (bands at 320 k-points) on 16 vCPUs (Intel Xeon), summing to 51 s.", "BoltzTraP2, band interpolation and Boltzmann transport (9 atoms, 6 bands, 383 irreducible k-points): 6 s on 4 vCPUs (AMD EPYC).", "Together these used 19 vCPU-minutes."]}}